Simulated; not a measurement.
{"formula": "Co2TiSe3", "space_group": "P2_1/m", "property": "magnetic ground state among collinear orders", "method": {"name": "r²SCAN+rVV10", "program": "dft", "known_error": "On metals of V to Ni other than oxides and halides in our tests, it told rightly whether a magnet has a net moment or is an antiferromagnet in 82 of 96, made strong magnets' net moments 14% too large on average, and gave moments to 13 of 22 that have no magnetic order. Its competing phases and elements may have used any of our builds. Put on one zero, their energies agreed within 0.13 meV per atom in nine of ten, but about one magnetic run in fifty ended in another state."}, "notes": ["The moments are spins alone, and a site's is that within a sphere whose radius is about 0.4 of its atom's shortest bond.", "A label such as Co1 counts that element's sites, in the structure's order.", "Plain r²SCAN's moments in the antiferromagnetic metals that we tested were about right where the measured ones are large, but 1 to 2 μB too high where those are about 2 μB or less. Plain r²SCAN also gives moments, small or large, to many metals that have no magnetic order.", "Without a U, r²SCAN+rVV10 can turn an insulating sulfide or selenide with moments into a metal, as r²SCAN did GaV₄S₈ in our tests, though most such metals had no gap in HSE06 either.", "r²SCAN puts the magnetic metals Cr, Fe and Co too low in energy beside many of their compounds, so this crystal's energy above the hull may be too high."], "caution": "Some of these results are doubtful; see the notes after them.", "values": {"magnetic_order": "antiferromagnetic", "kind_of_order_is_decided_in_this_method": false, "net_moment_μB_per_formula_unit": 0.0, "site_moments_μB": {"Co1": [1.85, -1.85], "Co2": [1.81, -1.81], "Ti": [0.14, -0.14], "Se1": [0.07, -0.07], "Se2": [0.07, -0.07], "Se3": [0.05, -0.05]}, "list_of_orders": [{"order": "the ground state's order (spins opposed in none of the Co1–Co1 pairs at 2.33 Å, none of the Co2–Co2 pairs at 2.54 Å, none of the Co1–Co2 pairs at 4.03 Å and all at 5.71 Å)", "energy_meV_per_magnetic_atom": -3.2}, {"order": "parallel spins", "energy_meV_per_magnetic_atom": 0}, {"order": "spins opposed in none of the Co1–Co1 pairs at 2.33 Å, none of the Co2–Co2 pairs at 2.54 Å, all of the Co1–Co2 pairs at 4.03 Å and none at 5.71 Å", "energy_meV_per_magnetic_atom": 21}, {"order": "spins opposed in all of the Co1–Co1 pairs at 2.33 Å, none of the Co2–Co2 pairs at 2.54 Å, none of the Co1–Co2 pairs at 4.03 Å and none at 5.71 Å", "energy_meV_per_magnetic_atom": 152}]}, "structure": {"cell": {"a": 7.058, "b": 3.524, "c": 9.663, "beta": 103.14}, "sites": [["Co", "2e", 0.0349, 0.25, 0.4306], ["Co", "2e", 0.5896, 0.25, 0.0855], ["Ti", "2e", 0.2425, 0.25, 0.7102], ["Se", "2e", 0.5896, 0.25, 0.8363], ["Se", "2e", 0.7196, 0.25, 0.4892], ["Se", "2e", 0.9357, 0.25, 0.1748]], "relaxed_in": "r²SCAN+rVV10", "starting_structure": "a calculated one from the Alexandria database"}, "ground_state": {"method": "r²SCAN+rVV10", "program": "dft", "energy_above_hull_meV_per_atom": 93}, "notes_on_the_results": {"notes": ["By their coarse meshes of k-points, the list's energies can be several meV off.", "The magnetic order is undecided, since the lowest states are too close to rank with confidence. One of them has a net moment of 3.8 μB per formula unit, and the values are for another. Spins are parallel out to 5.60 Å, and opposed in all of the Co1–Co2 pairs at 5.69 Å and in none at 6.12 Å.", "This is the lowest state found from 27 collinear starts. The list's distances and energies, per Co, are from rougher runs with fewer k-points, on the structure relaxed from parallel spins. With the two compared states relaxed and with the full k-points, this state lies 3.7 meV per Co below parallel spins. The list leaves out further states, from +21 up."]}}